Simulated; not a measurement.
{"formula": "Ca2Rh3Sn5", "space_group": "Cmc2_1", "property": "electric field gradients and quadrupole couplings", "method": {"name": "r²SCAN", "program": "dft", "known_error": "In our tests on 74 crystals, 83 quadrupole couplings of various elements lay typically 10% from the measured ones, and within 25% four times in five, though small ones can be far off."}, "notes": ["The gradients are for atoms at rest. Vzz is the tensor's principal value of largest size. A coupling is the size of eQVzz/h, for the isotope's tabulated quadrupole moment Q (Stone, IAEA, INDC(NDS)-0833, 2021). A site's number counts its element's sites in the structure's order.", "Spin–orbit coupling is left out, which can move the gradients at and beside Sn. In our tests it moved some heavy elements' by next to nothing, and Bi's in Bi₂Se₃ by over half."], "caution": "Some of these results are doubtful; see the notes after them.", "structure": {"cell": {"a": 4.468, "b": 26.457, "c": 7.191}, "sites": [["Ca", "4a", 0, 0.0225, 0], ["Ca", "4a", 0, 0.3266, 0.0316], ["Rh", "4a", 0, 0.1059, 0.7474], ["Rh", "4a", 0, 0.2764, 0.5399], ["Rh", "4a", 0, 0.4486, 0.785], ["Sn", "4a", 0, 0.0972, 0.3728], ["Sn", "4a", 0, 0.2052, 0.8267], ["Sn", "4a", 0, 0.2099, 0.2485], ["Sn", "4a", 0, 0.3784, 0.4985], ["Sn", "4a", 0, 0.4517, 0.1682]], "relaxed_in": "r²SCAN", "starting_structure": "a calculated one from the Alexandria database"}, "values": {"sites": {"Ca1": {"Vzz_1e21_V_per_m2": -0.82, "asymmetry": 0.92, "Vzz_axis": "along c", "isotope": "43Ca", "quadrupole_coupling_size_MHz": 0.813, "highest_NQR_line_MHz": 0.158}, "Ca2": {"Vzz_1e21_V_per_m2": 1.59, "asymmetry": 0.51, "Vzz_axis": "at 61° to its shortest bond (to Sn)", "isotope": "43Ca", "quadrupole_coupling_size_MHz": 1.57, "highest_NQR_line_MHz": 0.327}, "Rh1": {"Vzz_1e21_V_per_m2": 5.31, "asymmetry": 0.08}, "Rh2": {"Vzz_1e21_V_per_m2": 1.35, "asymmetry": 0.33}, "Rh3": {"Vzz_1e21_V_per_m2": -4.02, "asymmetry": 0.67}, "Sn1": {"Vzz_1e21_V_per_m2": 15.7, "asymmetry": 0.08}, "Sn2": {"Vzz_1e21_V_per_m2": 5.23, "asymmetry": 0.78}, "Sn3": {"Vzz_1e21_V_per_m2": 9.76, "asymmetry": 0.27}, "Sn4": {"Vzz_1e21_V_per_m2": -10.8, "asymmetry": 0.18}, "Sn5": {"Vzz_1e21_V_per_m2": 8.69, "asymmetry": 0.17}}}, "ground_state": {"method": "r²SCAN", "program": "dft", "energy_above_hull_meV_per_atom": 45, "magnetic_order": "none"}, "notes_on_the_results": {"notes": ["At Rh1, Rh2, Rh3, Sn1, Sn2, Sn3, Sn4 and Sn5, a coarser mesh of k-points may change the gradient by up to a quarter, or by 0.04 × 10²¹ V/m² where it is small.", "Where the asymmetry is near 1, Vzz's sign and axis say little."]}, "run_times": {"this_property": ["r²SCAN single point with electric field gradients, 2 runs (20 atoms): 38 s (288 k-points) and 69 s (450 k-points) on 16 vCPUs (AMD EPYC)."]}}